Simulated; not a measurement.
{"formula": "SrB6", "space_group": "Pm-3m", "property": "the band gap in LAK, TASK, mTASK or HLE17, semilocal stand-ins for a hybrid", "method": {"name": "a meta-GGA made for gaps, starting from the crystal as relaxed in r²SCAN", "program": "VASP 6.6.1", "settings": {"functional": "LAK"}, "run_in": "LAK", "in_general": "Each meta-GGA is self-consistent on the ground state's structure and magnetic order, without spin–orbit coupling. Against measured gaps, our mean signed errors for s–p semiconductors and for insulators over 4.5 eV were: TASK +0.1 and −0.5 eV, mTASK +0.4 and +0.5, LAK −0.2 and −2.4, HLE17 −0.3 and −1.7, and r²SCAN −0.6 and −2.5. All were low for oxides with empty d shells, and TASK averaged −0.7 in oxides and fluorides. VASP gives the levels, and our own scripts find the band edges. Any check in GPAW calls Libxc through a wrapper of our own for LAK and HLE17, and makes some of its PAW files afresh."}, "values": {"band_gap_in_LAK_in_eV": 0.22, "excess_of_the_least_direct_gap_over_the_band_gap_in_LAK_in_eV": 0}, "structure": {"cell": {"a": 4.189}, "sites": [["Sr", "1a", 0, 0, 0], ["B", "6f", 0.2035, 0.5, 0.5]], "relaxed_in": "r²SCAN", "starting_structure": "a measured one from the Crystallography Open Database"}, "notes_on_the_results": {"notes": ["Band gap in LAK, by VASP, on the structure that r²SCAN gave: 0.22 eV, direct, at X.", "Band gap in r²SCAN itself, by our DFT code in the ground state: none, or under 0.05 eV, as the valence and conduction bands touch or nearly do. Both edges are at X. The bands cross or nearly do, for instance at X."]}, "run_times": {"this_calculation": ["VASP, LAK ground state and band-edge search (7 atoms, 256 k-points): 37 s on 16 vCPUs (AMD EPYC)."]}}